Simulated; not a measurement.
{"formula": "NaVO(PO4)", "space_group": "P2_1/c", "property": "effective masses", "method": {"name": "r²SCAN+U without spin–orbit coupling or phonons, as the bare bands' conductivity masses, averaged over each edge's carriers at 300 K", "program": "The DFT code and BoltzTraP2 26.3.1"}, "notes": ["A carrier's mass is the harmonic mean over directions.", "The distance to the next band is the least at one k-point, among the states within 0.1 eV of the edge.", "The moments are held in their order, which a real crystal may have lost at 300 K. Another order, even of nearly the same energy, can halve or double a heavy mass.", "Values are capped at 50 mₑ. A heavier mass is only rough, and the interpolation's noise can make it far too light.", "These masses can depend strongly on the U, and with the same U two codes differed by a quarter in one of our tests. Real carriers in such a crystal may hop as small polarons, which are left out.", "Coordinates of k are in the reciprocal axes of the conventional cell.", "The remaining notes are on the crystal's structure and ground state.", "r²SCAN+U can choose the wrong magnetic order, or give one to a crystal that really has none.", "A U can give moments to a compound with one d electron that really has none, as it does the metal SrVO₃, and VO₂, whose ions really pair."], "caution": "Some of these results are doubtful; see the notes after them.", "structure": {"cell": {"a": 6.525, "b": 8.452, "c": 7.029, "beta": 114.88}, "sites": [["Na", "4e", 0.2447, 0.0842, 0.221], ["V", "4e", 0.2542, 0.7608, 0.477], ["P", "4e", 0.2497, 0.0672, 0.7485], ["O", "4e", 0.0623, 0.1724, 0.5914], ["O", "4e", 0.1549, 0.5376, 0.3736], ["O", "4e", 0.2482, 0.6825, 0.7495], ["O", "4e", 0.3564, 0.5361, 0.1325], ["O", "4e", 0.4278, 0.1818, 0.8987]], "relaxed_in": "r²SCAN+U (U = 1 eV on V)", "starting_structure": "a measured one from the Crystallography Open Database"}, "values": {"electron_mass_mₑ": 2.9, "electron_masses_by_direction_mₑ": {"along c": 0.99, "normal to the bc plane": 41, "along b": "over 50"}, "electron_density_of_states_mass_mₑ": 7.8, "effective_density_of_conduction_states_at_300_K_per_cm3": 5.5e+20, "conduction_bottom_at": "zone-boundary point k = (0.5, 0.5, 0)", "distance_to_the_next_conduction_band_of_its_spin_eV": 0.0, "hole_mass_mₑ": 5.1, "hole_masses_by_direction_mₑ": {"at 6° from the normal to the bc plane": 2.0, "along b": 14, "at 6° from c": "over 50"}, "hole_density_of_states_mass_mₑ": 11, "effective_density_of_valence_states_at_300_K_per_cm3": 8.9e+20, "valence_top_at": "zone-boundary point k = (0.5, 0, 0)", "distance_to_the_next_valence_band_of_its_spin_eV": 0.07}, "ground_state": {"method": "r²SCAN+U", "program": "dft", "energy_above_hull_meV_per_atom": 0, "magnetic_order": "antiferromagnetic"}, "notes_on_the_results": {"notes": ["Electrons, whose edge lies at the zone-boundary point k = (0.5, 0.5, 0): 0.99 mₑ along c, 40.9 normal to the bc plane and 490 along b, with a harmonic mean of 2.90. Their density-of-states mass, with all bands and valleys, is 7.83 mₑ. At the edge's own wavevector, the next band of its spin lies 0.08 eV higher. Among the states within 0.1 eV of the edge, that vertical distance falls to zero.", "Holes, whose edge lies at the zone-boundary point k = (0.5, 0, 0): 2.00 mₑ at 6° from the normal to the bc plane, 13.8 along b and 74 at 6° from c, with a harmonic mean of 5.12. Their density-of-states mass, with all bands and valleys, is 10.8 mₑ. At the edge's own wavevector, the next band of its spin lies 0.29 eV lower. Among the states within 0.1 eV of the edge, that vertical distance falls to about 0.07 eV.", "The gap of these bands, 1.44 eV, is well under HSE06's, 2.98, but HSE06 can overstate the gaps of such compounds, so either may be the nearer."], "on_the_method": {"known_error": "We have no test on magnets or on bands as narrow as its holes', whose masses depend strongly on the functional and the U, and whose real carriers often hop as small polarons."}}, "run_times": {"this_property": ["r²SCAN+U single point with band energies, 6 runs (32 atoms, 120 k-points, spin-polarised): from 71 s (bands at 40 k-points) to 3.5 min (bands at 260 k-points) on 16 vCPUs (AMD EPYC), summing to 14 min.", "BoltzTraP2, band interpolation and Boltzmann transport (32 atoms, 8 bands, 601 irreducible k-points): 25 s on 4 vCPUs (AMD EPYC).", "Together these used 3.8 vCPU-hours."]}}